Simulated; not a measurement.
{"formula": "BaSi2O5", "space_group": "Pnma", "property": "effective masses", "method": {"name": "r²SCAN without spin–orbit coupling or phonons, as the bare bands' conductivity masses, averaged over each edge's carriers at 300 K", "program": "The DFT code and BoltzTraP2 26.3.1", "known_error": "We have no test on bands as narrow as its holes', whose masses depend strongly on the functional, and whose real carriers often hop as small polarons, while in our tests the electrons' masses of 12 semiconductors were 8% off HSE06's."}, "notes": ["A carrier's mass is the harmonic mean over directions.", "The distance to the next band is the least at one k-point, among the states within 0.1 eV of the edge.", "Coordinates of k are in the reciprocal axes of the conventional cell.", "The remaining notes are on the crystal's structure and ground state.", "A crystal with this formula and space group has been made, but this one began from another, predicted structure, and needn't have the same arrangement of atoms.", "The gap in r²SCAN is typically 20 to 30% too narrow, by our tests."], "caution": "The crystal's structure or ground state is in some doubt; see the notes after the results.", "values": {"electron_mass_mₑ": 0.5, "electron_masses_by_direction_mₑ": {"along a": 0.47, "along c": 0.51, "along b": 0.53}, "electron_density_of_states_mass_mₑ": 0.5, "effective_density_of_conduction_states_at_300_K_per_cm3": 8.8e+18, "conduction_bottom_at": "Γ", "distance_to_the_next_conduction_band_eV": 0.8, "hole_mass_mₑ": 7.7, "hole_masses_by_direction_mₑ": {"along c": 5.9, "along b": 9.0, "along a": 9.4}, "hole_density_of_states_mass_mₑ": 8.7, "effective_density_of_valence_states_at_300_K_per_cm3": 6.4e+20, "valence_top_at": "near k = (0, 0.26, 0)", "distance_to_the_next_valence_band_eV": 0.0}, "structure": {"cell": {"a": 5.115, "b": 7.469, "c": 13.249}, "sites": [["Ba", "4c", 0.1933, 0.25, 0.038], ["Si", "8d", 0.1892, 0.0391, 0.3019], ["O", "4c", 0.1532, 0.25, 0.2696], ["O", "8d", 0.1041, 0.0425, 0.7187], ["O", "8d", 0.2186, 0.5205, 0.9154]], "relaxed_in": "r²SCAN", "starting_structure": "a calculated one from the Alexandria database"}, "ground_state": {"method": "r²SCAN", "program": "dft", "energy_above_hull_meV_per_atom": 94, "magnetic_order": "none"}, "notes_on_the_results": {"notes": ["The remaining notes are on the crystal's structure and ground state.", "The crystal lies 94 meV per atom above another structure of this formula, a measured one (COD 9000082) in space group Pnma too but with its atoms arranged differently."]}, "run_times": {"this_property": ["r²SCAN single point with band energies, 6 runs (32 atoms, 24 k-points): from 11 s (bands at 26 k-points) to 41 s (bands at 147 k-points) on 16 vCPUs (AMD EPYC), summing to 2.7 min.", "BoltzTraP2, band interpolation and Boltzmann transport (32 atoms, 14 bands, 409 irreducible k-points): 14 s on 4 vCPUs (AMD EPYC).", "Together these used 44 vCPU-minutes."]}}